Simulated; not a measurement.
{"formula": "Li2Fe(PO4)2", "space_group": "P-1", "property": "electric field gradients and quadrupole couplings", "method": {"name": "r²SCAN+U (U = 2.5 eV on Fe)", "program": "dft", "known_error": "In our tests on 74 crystals, none a known magnet or with a U, 83 quadrupole couplings lay typically 10% from the measured ones, but small ones can be far off, and in four salts with nearly degenerate d orbitals Fe's Mössbauer splittings were mostly 1.6 to 3 times too large."}, "notes": ["The gradients are for atoms at rest. Vzz is the tensor's principal value of largest size. A coupling is the size of eQVzz/h, for the isotope's tabulated quadrupole moment Q (Stone, IAEA, INDC(NDS)-0833, 2021). A site's number counts its element's sites in the structure's order.", "The gradients are those of the magnetic state, whose order, uneven filling of the orbitals or slight distortion can give a site a gradient or an asymmetry that the structure's symmetry forbids. Where it makes a site's atoms differ, the largest is given. An NQR line leaves out the hyperfine field of that order, which would split it.", "The remaining notes are on the crystal's structure and ground state.", "In our tests on oxides, the gap in r²SCAN with a U missed measured ones by 0.5 eV on average, and was about as often too wide as too narrow.", "r²SCAN+U can choose the wrong magnetic order, or give one to a crystal that really has none."], "caution": "Some of these results are doubtful; see the notes after them.", "structure": {"cell": {"a": 4.89, "b": 4.875, "c": 6.939, "alpha": 83.46, "beta": 89.16, "gamma": 60.64}, "sites": [["Li", "2i", 0.3061, 0.3878, 0.7152], ["Fe", "1a", 0, 0, 0], ["P", "2i", 0.3526, 0.2808, 0.2401], ["O", "2i", 0.0676, 0.6045, 0.167], ["O", "2i", 0.3269, 0.009, 0.1662], ["O", "2i", 0.3292, 0.2597, 0.4633], ["O", "2i", 0.3374, 0.7325, 0.8187]], "relaxed_in": "r²SCAN+U (U = 2.5 eV on Fe)", "starting_structure": "a calculated one from the Alexandria database"}, "values": {"sites": {"Li": {"Vzz_1e21_V_per_m2": -0.097, "asymmetry": 0.46, "Vzz_axis": "at 13° to its shortest bond (to O)", "isotope": "7Li", "quadrupole_coupling_size_MHz": 0.094, "highest_NQR_line_MHz": 0.049}, "Fe": {"Vzz_1e21_V_per_m2": 1.57, "asymmetry": 0.92}, "P": {"Vzz_1e21_V_per_m2": 0.86, "asymmetry": 0.26}, "O1": {"Vzz_1e21_V_per_m2": 9.22, "asymmetry": 0.33, "isotope": "17O", "quadrupole_coupling_size_MHz": 5.71, "highest_NQR_line_MHz": 1.68}, "O2": {"Vzz_1e21_V_per_m2": 9.45, "asymmetry": 0.52, "isotope": "17O", "quadrupole_coupling_size_MHz": 5.85, "highest_NQR_line_MHz": 1.68}, "O3": {"Vzz_1e21_V_per_m2": -11.4, "asymmetry": 0.45, "isotope": "17O", "quadrupole_coupling_size_MHz": 7.05, "highest_NQR_line_MHz": 2.04}, "O4": {"Vzz_1e21_V_per_m2": 9.23, "asymmetry": 0.41, "isotope": "17O", "quadrupole_coupling_size_MHz": 5.71, "highest_NQR_line_MHz": 1.66}}}, "ground_state": {"method": "r²SCAN+U", "program": "dft", "energy_above_hull_meV_per_atom": 80, "magnetic_order": "antiferromagnetic"}, "notes_on_the_results": {"notes": ["Where the asymmetry is near 1, Vzz's sign and axis say little."]}, "run_times": {"this_property": ["r²SCAN+U single point with electric field gradients (26 atoms, 144 k-points, spin-polarised): 33 s on 16 vCPUs (Intel Xeon)."]}}